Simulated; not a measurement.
{"title": "Later ligand exchange, on amorphous SiO₂ with 4.1 OH per nm²: first ScCp₃ binds at O–H and loses Cp as CpH; and in this step the grafted group loses Cp as CpH to another O–H", "sort": "later ligand exchange", "process": "Steps of this sort occur in a precursor's half-cycle of atomic layer deposition. These molecules and this surface are one of many combinations that were calculated for comparison, and need not be a working process.", "equation": "O–H* + O–Sc(C₅H₅)₂* → (O)₂Sc(C₅H₅)* + CpH", "notation": "A star marks what is bound to the surface. The atoms before a grafted atom count the surface's hydrogens that its ligands have taken, and it may be bonded to more. Cp is cyclopentadienyl.", "surface": "amorphous SiO₂ with 4.1 OH per nm², carrying the product of O–H* + ScCp₃ → O–Sc(C₅H₅)₂* + CpH. Its Sc atom is bonded to one O and one OH of the face's own", "molecules": ["ScCp₃, tris(cyclopentadienyl)scandium", "CpH, cyclopentadiene"], "series": [{"series": "on amorphous SiO₂ with 4.1 OH per nm²: first M(C₅H₅)₃ binds at O–H and loses Cp as CpH; and in this step the grafted group loses Cp as CpH to another O–H", "what_changes": "the central atom M", "here": "Sc"}], "method": {"slab": "The slab was cut from a glass that the learned potential PET-MAD-S 1.6 quenched from the melt, and that r²SCAN+rVV10 relaxed to zero stress. Its lower part is held, and the cut bonds there are capped with H or OH. That potential chose which silanols to condense, and annealed the top, and r²SCAN+rVV10 then chose among several forms. This is one patch of 1.5 nm² of one glass, whose sites differ from each other and from other patches'. It has strained small rings, and hollows about 5 Å deep. The first exchange was kept to silanols with another Si's within 3.2 Å, so that a second is in reach. For this record DFT relaxed all but the 34 held atoms of the slab's 121 (ScSi₂₉C₁₀H₂₁O₆₀), in a periodic cell of 12.05 by 12.04 Å at 91° (1.45 nm²) that is 27.5 Å high. Any DFT that went into making the slab beforehand, as for its lattice constants, was done in our DFT code, another plane-wave PAW code.", "dft": "Plane-wave PAW DFT in VASP 6.6.1, with a cutoff of 500 eV, the Γ point alone, Gaussian smearing of 0.01 eV and a dipole correction. Each gas is one molecule in a box, at the same cutoff. The PAW datasets are VASP's C_GW_new, H_GW, O_GW_new, Sc_sv_GW and Si, whose projectors are applied in real space on slabs. Structures were converged on r²SCAN+rVV10's own forces, to 0.03 eV/Å unless a doubt says otherwise, by our optimiser, in which a learned potential only chooses the next point. Each energy is then a single point from a fresh start, with its total moment held at a whole number. Where a closed shell on a slab had orbitals that polarise easily, or a narrow gap, a start with opposed moments was tried too, and a triplet if that won, if the gap was narrow or, in r²SCAN+rVV10, if one atom had filled and empty levels close together. A molecule with a small gap was tried at other total moments. Other methods began from r²SCAN+rVV10's moments, and on a slab kept an open shell's total. The lowest state is given, and that search can miss a lower one. The values in HSE06-D3(BJ), rev-vdW-DF2 and RPBE are such single points on r²SCAN+rVV10's structures, and not those methods' own minima or saddles. RPBE has no dispersion term, so can put a state that dispersion binds, as it does a large adsorbed molecule, far too high. Short launches in RPBE start each run, seed its spins, and print the charges of r²SCAN+rVV10's orbitals, which they then hold still. Their energies and forces, of which VASP can warn, aren't used.", "search": "Paths were searched with the potential PET-MAD (PET-MAD-S 1.6, learned from r²SCAN without spin), with D3(BJ) added. From 9 choices of reacting atoms it relaxed 201 poses with the bonds half made, tried to climb from 32 of them to saddles, and drove the bonds from 20 other starts, and found 49 paths, repeats included. The choices were of these sorts: at an OH bonded to one Sc and one Si, with that group's own hydrogen; at an OH bonded to one Si, with that group's own hydrogen; at an OH bonded to one Sc and one Si, with the proton of a neighbour, an OH bonded to one Si. A second learned potential made 180 further searches for saddles. The path that is given began as the second potential's proposal. 10 of the lowest paths were then tried in DFT. The record gives one that runs downhill from the gas if there is one, and otherwise the lowest, preferring those without side reactions. Each saddle has a negative curvature in DFT, and was followed down on both sides. A lower path, or another reaction altogether, may exist.", "clusters": "A value “on a cluster” is the slab's in HSE06-D3(BJ), plus the named method's less HSE06-D3(BJ)'s on C10H15O3ScSi, which is cut from each structure around the reacting atoms, with H on its 3 cut bonds. A gas is its own cluster. Those runs are PySCF's, all-electron and scalar-relativistic (X2C), with density fitting and no counterpoise correction. The functionals are in x2c-TZVPPall with added diffuse functions, and the VV10 and rVV10 terms are evaluated on densities that were converged without them. Whatever the cluster leaves out, such as most of a molecule's binding by dispersion, stays the hybrid's. As a test of the cut, the change from r²SCAN+rVV10 to HSE06-D3(BJ) in the barrier differs by 0.01 eV between cluster and slab, or 2% of that value. In six other cases, ωB97M-V's values on a cluster lay a mean 0.07 eV (6%) from its values on the whole slab in our DFT code, mostly binding more, and 0.19 eV (25%) for one adsorption.", "zero_point_terms": "They are harmonic, from the vibrations of 16 atoms at and around the reacting bonds, with all the others held. Each is for r²SCAN+rVV10's own states, and needn't suit a method whose value is between others. DFT's are from central differences of 0.03 Å, which soften the turning of an X–H, so that a free H₂'s or HF's reads up to about 200i cm⁻¹. "}, "known_errors": ["This sort of step missed our check against measurements. Against 4 measured apparent activation energies, of silanes with silica's OH and of water with Al–CH₃, with zero-point terms added, r²SCAN+rVV10 was off by 0.27 eV on average (31% of their mean size), and too low in 2. On the same structures the error was 0.26 eV (30%) in HSE06-D3(BJ), 0.28 eV (33%) in rev-vdW-DF2, 0.48 eV (56%) in RPBE. Of 5 differences over 0.3 eV between those cases, r²SCAN+rVV10 had the right sign in 3, and was off by 0.45 eV (55%) on average. One reference was measured in supercritical CO₂, and one is our slope through two measured rates. No barrier of a metal precursor, or on a nitride, was checked. As a rough test of energies, one molecule's ligand exchanges in r²SCAN+rVV10 released this share of a whole cycle's measured heat, which includes the film's condensation: 72% for Al₂O₃. These checks, and any counts of repeated searches, are from calculations in our DFT code, another code. On our DFT code's structures for 81 cases, VASP's barriers and energies differed from that code's by a mean 0.016 eV in r²SCAN+rVV10 (1.4% of their mean size), by 0.009 eV or less in HSE06-D3(BJ) and RPBE (under 1%), and by 0.031 eV in rev-vdW-DF2 (3%). In the 38 quickest of 64 cases that were repeated whole, r²SCAN+rVV10's values differed by a median 0.013 eV (1%). But three of those searches ended with another path or site, and had values up to fourfold, or 1.5 eV, apart.", "In 97 random steps of this kind, searched with one potential, a second search with twice the tries found a path more than 0.1 eV lower, or one with no barrier, in 16, where barriers averaged 0.9 eV. Three slower ones hadn't ended, and neither search can find a mechanism that wasn't among its routes.", "In our DFT code, a finer k-mesh moved barriers and reaction energies by under 0.01 eV on average (under 1%), and by 0.17 eV at most.", "Energies are electronic ones, extrapolated to no smearing, with no zero-point, thermal or entropy terms and no spin–orbit coupling. They hold for this slab and coverage, and the slab's size wasn't varied for this case."], "reacting_bonds": {"site_and_mechanism": "at an OH bonded to one Sc and one Si, with the proton of a neighbour, an OH bonded to one Si", "bonds_to_form": ["H95–C112"], "bonds_to_break": ["O94–H95"], "pairs_that_the_search_drew_together": ["H97–O94"], "bonds_free_to_break_or_stay": ["Sc101–C112", "Sc101–C113", "Sc101–C114", "Sc101–C115", "Sc101–C116", "O96–H97"]}, "outcome": "One saddle was found on the path. The path's largest rise is from the path's start to the products apart.", "values": [{"quantity": "barrier", "definition": "The energy of the saddle less that of the path's start. In HSE06-D3(BJ) and ωB97M-V on a cluster, another of the path's saddles or minima gives a larger value, which is the one given.", "eV": {"r²SCAN+rVV10": 0.71, "HSE06-D3(BJ)": 0.82, "rev-vdW-DF2": 0.64, "RPBE": 0.79, "ωB97M-V on a cluster": 0.97}, "agreement": "The slab's 3 methods with dispersion span 0.18 eV, or 25% of r²SCAN+rVV10's value.", "zero_point_term_to_add_eV": {"r²SCAN+rVV10": -0.11}}, {"quantity": "reverse barrier", "definition": "The energy of the saddle less that of the path's end.", "eV": {"r²SCAN+rVV10": 0.7, "HSE06-D3(BJ)": 0.74, "rev-vdW-DF2": 0.67, "RPBE": 0.57, "ωB97M-V on a cluster": 0.92}, "agreement": "The slab's 3 methods with dispersion span 0.07 eV, or 10% of r²SCAN+rVV10's value.", "zero_point_term_to_add_eV": {"r²SCAN+rVV10": -0.11}}, {"quantity": "largest rise", "definition": "Each method's own largest rise from one state to a later one, between the reactants and the products, among the states that it calculated. In r²SCAN+rVV10 it's from the path's start to the products apart.", "eV": {"r²SCAN+rVV10": 1.29, "HSE06-D3(BJ)": 1.23, "rev-vdW-DF2": 1.18, "RPBE": 0.79, "ωB97M-V on a cluster": 1.26}, "agreement": "The slab's 3 methods with dispersion span 0.11 eV, or 9% of r²SCAN+rVV10's value.", "zero_point_term_to_add_eV": {"r²SCAN+rVV10": -0.05}}, {"quantity": "reaction energy", "definition": "The energy of the products apart less that of the surface before the step. It's negative where the step releases energy. The surface after was relaxed from this path's end, and may not be in its lowest form.", "eV": {"r²SCAN+rVV10": 1.26, "HSE06-D3(BJ)": 1.23, "rev-vdW-DF2": 1.14, "RPBE": 0.51, "ωB97M-V on a cluster": 1.26}, "agreement": "The slab's 3 methods with dispersion agree on the sign, and span 0.12 eV, or 10% of r²SCAN+rVV10's value. RPBE, without dispersion, has the same sign as r²SCAN+rVV10.", "zero_point_term_to_add_eV": {"r²SCAN+rVV10": -0.05}}, {"quantity": "reaction energy to the lowest product found", "definition": "The same equation's energy, to the lowest product of a separate search over sites and conformers, which a learned potential proposed and DFT relaxed. No path to that product was calculated. This case's series take this value. Its route or site, before it relaxed: at an OH bonded to one Sc and one Si, with that group's own hydrogen. In it O96 is bonded to Si72 and Sc101. It's the lower of the two in r²SCAN+rVV10, but in RPBE the product of the plain reaction energy lies lower.", "eV": {"r²SCAN+rVV10": 1.03, "HSE06-D3(BJ)": 0.99, "rev-vdW-DF2": 0.9, "RPBE": 0.65}, "agreement": "The slab's 3 methods with dispersion agree on the sign, and span 0.13 eV, or 13% of r²SCAN+rVV10's value. RPBE, without dispersion, has the same sign as r²SCAN+rVV10."}, {"quantity": "reaction energy before anything leaves", "definition": "The energy of the path's end less that of the surface before the step.", "eV": {"r²SCAN+rVV10": -0.02, "HSE06-D3(BJ)": 0.08, "rev-vdW-DF2": -0.04, "RPBE": 0.22, "ωB97M-V on a cluster": 0.05}, "agreement": "The slab's 3 methods with dispersion disagree on the sign, and span 0.12 eV.", "zero_point_term_to_add_eV": {"r²SCAN+rVV10": -0.01}}, {"quantity": "desorption energy of what leaves", "definition": "The energy of the products apart less that of the path's end. It includes the surface's relaxation afterwards, and no barrier to it was searched for.", "eV": {"r²SCAN+rVV10": 1.28, "HSE06-D3(BJ)": 1.15, "rev-vdW-DF2": 1.18, "RPBE": 0.3, "ωB97M-V on a cluster": 1.22}, "agreement": "The slab's 3 methods with dispersion agree on the sign, and span 0.13 eV, or 10% of r²SCAN+rVV10's value. RPBE, without dispersion, has the same sign as r²SCAN+rVV10.", "zero_point_term_to_add_eV": {"r²SCAN+rVV10": -0.05}}], "rate_constants": {"about": "log₁₀ of rates in s⁻¹ over one saddle at one site, by harmonic transition-state theory. Each takes its method's energies, and r²SCAN+rVV10's quantum vibrations of the atoms that the zero-point terms cover, with those under 50 cm⁻¹ raised to that. The spread is that of the methods with dispersion. It isn't the whole error, since tunnelling, other paths, anharmonic motion and the other atoms' entropy are left out. None is given where a barrier is too low for the theory, or from a molecule that the method binds by under 3kT. They haven't been checked against measurements, and aren't rates of growth or etching.", "tables": [{"of": "From the path's start over the saddle. In ωB97M-V on a cluster another saddle or minimum gives a larger rise, so there the step is probably slower. The products lie above this saddle, so the whole step can be far slower.", "rates": [{"celsius": 100, "log10_per_second": {"r²SCAN+rVV10": 4.2, "HSE06-D3(BJ)": 3.0, "rev-vdW-DF2": 5.1, "RPBE": 3.1, "ωB97M-V on a cluster": 1.1}, "spread_in_decades": 4.0}, {"celsius": 200, "log10_per_second": {"r²SCAN+rVV10": 5.9, "HSE06-D3(BJ)": 5.0, "rev-vdW-DF2": 6.6, "RPBE": 5.0, "ωB97M-V on a cluster": 3.5}, "spread_in_decades": 3.1}, {"celsius": 300, "log10_per_second": {"r²SCAN+rVV10": 7.0, "HSE06-D3(BJ)": 6.2, "rev-vdW-DF2": 7.6, "RPBE": 6.3, "ωB97M-V on a cluster": 5.0}, "spread_in_decades": 2.6}, {"celsius": 400, "log10_per_second": {"r²SCAN+rVV10": 7.8, "HSE06-D3(BJ)": 7.1, "rev-vdW-DF2": 8.3, "RPBE": 7.2, "ωB97M-V on a cluster": 6.1}, "spread_in_decades": 2.2}]}, {"of": "Backwards from the path's end over the saddle. The molecule can desorb instead, so this doesn't rank gases by how readily they react.", "rates": [{"celsius": 100, "log10_per_second": {"r²SCAN+rVV10": 4.2, "HSE06-D3(BJ)": 3.7, "rev-vdW-DF2": 4.6, "RPBE": 5.9, "ωB97M-V on a cluster": 1.2}, "spread_in_decades": 3.4}, {"celsius": 200, "log10_per_second": {"r²SCAN+rVV10": 5.9, "HSE06-D3(BJ)": 5.5, "rev-vdW-DF2": 6.2, "RPBE": 7.2, "ωB97M-V on a cluster": 3.5}, "spread_in_decades": 2.7}, {"celsius": 300, "log10_per_second": {"r²SCAN+rVV10": 7.0, "HSE06-D3(BJ)": 6.6, "rev-vdW-DF2": 7.2, "RPBE": 8.1, "ωB97M-V on a cluster": 5.0}, "spread_in_decades": 2.2}, {"celsius": 400, "log10_per_second": {"r²SCAN+rVV10": 7.8, "HSE06-D3(BJ)": 7.5, "rev-vdW-DF2": 8.0, "RPBE": 8.7, "ωB97M-V on a cluster": 6.1}, "spread_in_decades": 1.9}]}]}, "notes": ["HSE06-D3(BJ)'s exact exchange is on VASP's coarser grid (PRECFOCK = Fast). "], "states": {"about": "All of these are r²SCAN+rVV10's, unless a key names another method. An atom's number is its place in the cell, and a bonded neighbour is any atom within about 1.3 times the sum of the covalent radii, which at a saddle can be a mere contact. Energies count from the surface before the step, with any arriving gas far away. An imaginary wavenumber is from DFT's curvature along a direction that the optimiser's model gave, so its size is roughly a lower limit. Stiff vibrations are the harmonic ones above 1300 cm⁻¹, of the atoms around the reacting bonds alone. A slab's gap and edges are those of the whole thin slab at its k-points, surface states and underside included, so they aren't the material's own. Where a molecule has no bound empty level, its LUMO is a state of its box. The dipole is the whole cell's, and is positive where its positive end is on top. Bader's charges are left out where their basins were doubtful, and on a slab with covalent bonds between like atoms, where their signs can mislead. Hirshfeld's are on another scale, and are usually several times smaller. ", "in_order": [{"state": "the surface before the step", "is": "a minimum", "energy_eV": 0.0, "lengths_Å": {"H95–C112": 5.26, "O94–H95": 0.97, "H97–O94": 3.44, "Sc101–C112": 2.51, "Sc101–C113": 2.5, "Sc101–C114": 2.51, "Sc101–C115": 2.52, "Sc101–C116": 2.5, "O96–H97": 0.98}, "bonded_neighbours_Å": {"O94": "H95 0.97, Si72 1.60", "H95": "O94 0.97", "O96": "H97 0.98, Si72 1.63, Sc101 2.26", "H97": "O96 0.98", "Sc101": "O98 2.08, O96 2.26, 10 C at 2.47 to 2.52", "C112": "H117 1.08, C113 1.41, C116 1.42, Sc101 2.51", "C113": "H118 1.08, C112 1.41, C114 1.42, Sc101 2.50", "C114": "H119 1.08, C115 1.41, C113 1.42, Sc101 2.51", "C115": "H120 1.08, C114 1.41, C116 1.42, Sc101 2.52", "C116": "H121 1.08, C115 1.42, C112 1.42, Sc101 2.50"}, "hirshfeld_charges_e": {"O94": -0.29, "H95": 0.12, "O96": -0.28, "H97": 0.13, "C112": -0.11, "C113": -0.11, "C114": -0.1, "C115": -0.1, "C116": -0.12}, "gap_eV": {"r²SCAN+rVV10": 3.52, "HSE06-D3(BJ)": 4.46}, "band_edges_from_the_vacuum_eV": {"r²SCAN+rVV10": {"highest_filled": -5.75, "lowest_empty": -2.23}, "HSE06-D3(BJ)": {"highest_filled": -6.16, "lowest_empty": -1.7}}, "dipole_e_Å": -0.44}, {"state": "the path's start", "is": "a minimum", "energy_eV": -0.03, "lengths_Å": {"H95–C112": 2.66, "O94–H95": 0.97, "H97–O94": 2.6, "Sc101–C112": 2.54, "Sc101–C113": 2.53, "Sc101–C114": 2.48, "Sc101–C115": 2.48, "Sc101–C116": 2.5, "O96–H97": 1.01}, "bonded_neighbours_Å": {"O94": "H95 0.97, Si72 1.66, Sc101 2.31", "H95": "O94 0.97", "O96": "H97 1.01, Si72 1.61", "H97": "O96 1.01", "Sc101": "O98 2.06, O94 2.31, 10 C at 2.46 to 2.54", "C112": "H117 1.08, C113 1.41, C116 1.42, Sc101 2.54", "C113": "H118 1.08, C112 1.41, C114 1.42, Sc101 2.53", "C114": "H119 1.08, C115 1.41, C113 1.42, Sc101 2.48", "C115": "H120 1.08, C114 1.41, C116 1.41, Sc101 2.48", "C116": "H121 1.08, C115 1.41, C112 1.42, Sc101 2.50"}, "hirshfeld_charges_e": {"O94": -0.27, "H95": 0.18, "O96": -0.27, "H97": 0.1, "C112": -0.1, "C113": -0.1, "C114": -0.1, "C115": -0.1, "C116": -0.11}, "gap_eV": {"r²SCAN+rVV10": 3.67, "HSE06-D3(BJ)": 4.62}, "dipole_e_Å": -0.35, "other_bonds_since_the_reactants": "O94–Sc101 formed, and O96–Sc101 parted"}, {"state": "the saddle", "is": "a saddle", "energy_eV": 0.68, "lengths_Å": {"H95–C112": 1.33, "O94–H95": 1.34, "H97–O94": 2.61, "Sc101–C112": 2.64, "Sc101–C113": 2.67, "Sc101–C114": 2.6, "Sc101–C115": 2.6, "Sc101–C116": 2.64, "O96–H97": 0.98}, "angles_deg": {"O94–H95–C112": 163, "Sc101–C112–H95": 55}, "imaginary_wavenumber_per_cm": 1088, "bonded_neighbours_Å": {"O94": "Si72 1.61, Sc101 2.10", "H95": "C112 1.33, Sc101 2.17", "O96": "H97 0.98, Si72 1.63", "H97": "O96 0.98", "Sc101": "O98 2.02, O94 2.10, H95 2.17, 10 C at 2.46 to 2.67", "C112": "H117 1.09, H95 1.33, C113 1.45, C116 1.45, Sc101 2.64", "C113": "H118 1.08, C114 1.38, C112 1.45, Sc101 2.67", "C114": "H119 1.08, C113 1.38, C115 1.44, Sc101 2.60", "C115": "H120 1.08, C116 1.38, C114 1.44, Sc101 2.60", "C116": "H121 1.08, C115 1.38, C112 1.45, Sc101 2.64"}, "hirshfeld_charges_e": {"O94": -0.36, "H95": 0.06, "O96": -0.27, "H97": 0.11, "C112": -0.09, "C113": -0.05, "C114": -0.08, "C115": -0.07, "C116": -0.06}, "gap_eV": {"r²SCAN+rVV10": 3.55, "HSE06-D3(BJ)": 4.39}, "dipole_e_Å": -0.14, "other_bonds_since_the_reactants": "O94–Sc101 formed, and O96–Sc101 parted"}, {"state": "the path's end", "is": "a minimum", "energy_eV": -0.02, "lengths_Å": {"H95–C112": 1.1, "O94–H95": 2.67, "H97–O94": 2.6, "Sc101–C112": 2.9, "Sc101–C113": 2.77, "Sc101–C114": 2.69, "Sc101–C115": 2.68, "Sc101–C116": 2.77, "O96–H97": 0.98}, "bonded_neighbours_Å": {"O94": "Si72 1.59, Sc101 1.95", "H95": "C112 1.10", "O96": "H97 0.98, Si72 1.65", "H97": "O96 0.98", "Sc101": "O94 1.95, O98 2.01, 9 C at 2.45 to 2.77", "C112": "H95 1.10, H117 1.10, C116 1.49, C113 1.50", "C113": "H118 1.08, C114 1.36, C112 1.50, Sc101 2.77", "C114": "H119 1.08, C113 1.36, C115 1.47, Sc101 2.69", "C115": "H120 1.08, C116 1.36, C114 1.47, Sc101 2.68", "C116": "H121 1.08, C115 1.36, C112 1.49, Sc101 2.77"}, "hirshfeld_charges_e": {"O94": -0.45, "H95": 0.05, "O96": -0.27, "H97": 0.11, "C112": -0.07, "C113": -0.03, "C114": -0.05, "C115": -0.06, "C116": -0.02}, "gap_eV": {"r²SCAN+rVV10": 3.29, "HSE06-D3(BJ)": 4.15}, "dipole_e_Å": -0.23, "other_bonds_since_the_reactants": "O94–Sc101 formed, and O96–Sc101 parted"}, {"state": "the surface after the step", "is": "a minimum", "lengths_Å": {"H97–O94": 2.62, "O96–H97": 0.97}, "stiff_vibrations_per_cm": [3570], "bonded_neighbours_Å": {"O94": "Si72 1.60, Sc101 1.92", "O96": "H97 0.97, Si72 1.64", "H97": "O96 0.97", "Sc101": "O94 1.92, O98 1.96, C106 2.42, C102 2.44, C105 2.45, C104 2.46, C103 2.47"}, "hirshfeld_charges_e": {"O94": -0.46, "O96": -0.27, "H97": 0.12}, "gap_eV": {"r²SCAN+rVV10": 3.63, "HSE06-D3(BJ)": 4.48}, "band_edges_from_the_vacuum_eV": {"r²SCAN+rVV10": {"highest_filled": -6.21, "lowest_empty": -2.58}, "HSE06-D3(BJ)": {"highest_filled": -6.68, "lowest_empty": -2.2}}, "dipole_e_Å": 0.04, "other_bonds_since_the_reactants": "O94–Sc101 formed, and O96–Sc101 parted"}, {"state": "the leaving gas", "is": "a molecule of C₅H₆", "lengths_Å": {"H95–C112": 1.1}, "bonded_neighbours_Å": {"H95": "C112 1.10", "C112": "H117 1.10, H95 1.10, C113 1.49, C116 1.50", "C113": "H118 1.08, C114 1.35, C112 1.49", "C114": "H119 1.08, C113 1.35, C115 1.46", "C115": "H120 1.08, C116 1.35, C114 1.46", "C116": "H121 1.08, C115 1.35, C112 1.50"}, "hirshfeld_charges_e": {"H95": 0.06, "C112": -0.07, "C113": -0.05, "C114": -0.06, "C115": -0.06, "C116": -0.05}, "homo_lumo_gap_eV": {"r²SCAN+rVV10": 4.14, "HSE06-D3(BJ)": 4.99}}]}, "structures": {"about": "Positions in Å of the reacting groups and the atoms that hold them, with the vacuum along +z. The slab is periodic in its plane, so two bonded atoms may be printed a cell apart. The minima and saddles are r²SCAN+rVV10's.", "the path's start": "Si72 8.56 5.80 14.55; O94 7.23 6.03 15.53; H95 6.59 6.66 15.19; O96 9.19 4.37 14.95; H97 8.57 3.80 15.48; Sc101 6.16 4.48 16.86; C112 4.45 5.09 15.07; C113 4.40 3.69 15.22; C114 3.95 3.40 16.53; C115 3.70 4.63 17.19; C116 4.03 5.68 16.30; H117 4.73 5.62 14.17; H118 4.65 2.97 14.45; H119 3.81 2.41 16.94; H120 3.34 4.74 18.20; H121 3.94 6.74 16.50", "the saddle": "Si72 8.52 5.76 14.56; O94 7.22 5.91 15.51; H95 5.99 5.74 15.00; O96 9.27 4.33 14.83; H97 8.72 3.77 15.43; Sc101 6.27 4.55 16.79; C112 4.70 5.46 14.87; C113 4.52 4.03 14.84; C114 3.95 3.63 16.05; C115 3.68 4.81 16.83; C116 4.11 5.92 16.11; H117 4.64 6.05 13.95; H118 4.82 3.38 14.03; H119 3.74 2.61 16.34; H120 3.24 4.82 17.81; H121 4.05 6.95 16.43", "the path's end": "Si72 8.53 5.77 14.61; O94 7.31 5.89 15.62; H95 5.71 4.73 13.83; O96 9.30 4.33 14.78; H97 8.79 3.77 15.41; Sc101 6.26 4.63 16.67; C112 4.69 4.78 14.23; C113 4.26 3.60 15.05; C114 3.68 4.06 16.19; C115 3.76 5.52 16.22; C116 4.39 5.95 15.10; H117 4.05 4.83 13.33; H118 4.33 2.57 14.73; H119 3.20 3.45 16.94; H120 3.36 6.14 17.01; H121 4.62 6.97 14.84"}, "run_times": ["search for the lowest product with the learned potential PET-MAD and D3(BJ), 2 runs (121 to 132 atoms): 750 to 953 s each on 16 vCPUs (AMD EPYC).", "first guesses at the step's saddles with the learned potential PET-MAD and D3(BJ), 2 runs (121 to 132 atoms): 547 to 988 s each on 16 vCPUs (AMD EPYC).", "relaxations with a learned potential, and not DFT, 2 runs (110 to 121 atoms): 25 to 61 s each on one shared H100.", "checks of the proposed structures with the learned potential PET-MAD and D3(BJ), 3 runs (121 to 132 atoms): 91 to 197 s each on 8 vCPUs (AMD EPYC, Intel Xeon).", "search for the step's paths with the learned potential PET-MAD and D3(BJ) (121 atoms): 6,086 s on 16 vCPUs (AMD EPYC).", "searches for saddles and their ends with a learned potential, and not DFT, 3 runs (121 atoms): 31 to 122 s each on one shared H100.", "single points of a molecule or a capped cluster in HSE06-D3(BJ), ωB97M-V, r²SCAN+rVV10, in a triple-zeta basis, in PySCF, 5 runs (19 to 30 atoms): 196 to 424 s each on 16 vCPUs (AMD EPYC, Intel Xeon).", "single points of a molecule or a capped cluster in HSE06-D3(BJ), ωB97M-V, r²SCAN+rVV10, in a triple-zeta basis, in PySCF (11 atoms): 53 s on 8 vCPUs (AMD EPYC)."]}